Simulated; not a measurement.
{"formula": "InGa3N4", "space_group": "P3m1", "property": "spin–orbit splittings at the band edges", "method": {"name": "r²SCAN with spin–orbit coupling", "program": "dft", "known_error": "In our tests on 11 semiconductors with no atom heavier than tellurium, r²SCAN's split-off energies were typically 5% under the measured ones (in Carrier and Wei, arXiv:cond-mat/0403409), while its gaps are usually too narrow, and its spin splittings have had only one test against measurement (Sakano et al., arXiv:1205.3005)."}, "notes": ["The bands, and so the gap, were made self-consistent with spin–orbit coupling, with no atom moved."], "values": {"r²SCAN_gap_without_the_coupling_eV": 1.07, "r²SCAN_gap_with_the_coupling_eV": 1.07, "valence_top_at": "Γ", "conduction_bottom_at": "Γ", "valence_spin_splitting_meV": 0, "valence_spin_splitting_coefficient_α_eV_Å": "under 0.05", "conduction_spin_splitting_meV": 0, "conduction_spin_splitting_coefficient_α_eV_Å": "under 0.05"}, "measured": ["Measured on InGa3N4 (alloy, P63mc): band gap 2.55 eV (film, 105 nm, 295 K, optical transmission)."], "structure": {"cell": {"a": 3.267, "c": 10.718}, "sites": [["In", "1a", 0, 0, 0], ["Ga", "1a", 0, 0, 0.4997], ["Ga", "1b", "1/3", "2/3", 0.2605], ["Ga", "1b", "1/3", "2/3", 0.7387], ["N", "1a", 0, 0, 0.2031], ["N", "1a", 0, 0, 0.6814], ["N", "1b", "1/3", "2/3", 0.4422], ["N", "1b", "1/3", "2/3", 0.9181]], "relaxed_in": "r²SCAN", "starting_structure": "a calculated one from the Alexandria database"}, "ground_state": {"method": "r²SCAN", "program": "dft", "energy_above_hull_meV_per_atom": 64, "magnetic_order": "none"}, "notes_on_the_results": {"notes": ["Without the coupling, neither edge is a threefold level that lies clear of the other bands, so no split-off energy is given.", "Spins at the valence edge: the band's two branches lie within 1 meV of each other. Near Γ they have no splitting that is linear in k, or one with a coefficient under 0.05 eV Å.", "Spins at the conduction edge: the band's two branches lie within 1 meV of each other. Near Γ they have no splitting that is linear in k, or one with a coefficient under 0.05 eV Å.", "The remaining notes are on the crystal's structure and ground state.", "At its size, the gap in r²SCAN is typically 20 to 40% too narrow, by our tests, and can be under half the real one."]}, "run_times": {"this_property": ["r²SCAN+SOC single point with band energies (8 atoms, 144 k-points, with a search for the band edges over many further k-points): 12 s on 16 vCPUs (AMD EPYC)."]}}